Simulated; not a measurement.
{"what": "the O 1s and Si 2p XPS lines at a defect", "defect": "interstitial H", "place": "0.3 Å into the amorphous SiO₂ from interface 4, the lower (001) face of Si₀.₇₅Ge₀.₂₅ under SiO₂", "stack": "HfO₂/SiO₂ on Si₀.₇₅Ge₀.₂₅(001)", "series": ["XPS lines: interstitial H in a stack of HfO₂/SiO₂ on Si₀.₇₅Ge₀.₂₅(001), by its depth at interface 4, the lower (001) face of Si₀.₇₅Ge₀.₂₅ under SiO₂"], "model": "The clean cell has 289 atoms and is 10.9 × 10.9 Å in the plane. It repeats 16 Å of Si₀.₇₅Ge₀.₂₅, 6 Å of amorphous SiO₂, 10 Å of amorphous HfO₂ and 6 Å of amorphous SiO₂, with no vacuum. The cell is a periodic stack of 16 Å of Si₀.₇₅Ge₀.₂₅(001), at Si's r²SCAN lattice in the plane, and 10 Å of amorphous HfO₂, of about 9.5 g/cm³, with 6 Å of amorphous SiO₂ between them on each side. The alloy is ordered, and its outermost plane on each face is all Si. The channel's two faces have 24 Si–O and 4 Si–H bonds, and 2 Si–Si between their own atoms. The film has just enough oxygen to close every shell. The learned potentials NEP89 and PET-MAD melted the film and cooled it over about 160 ps, with restraints that kept the faces' chosen bonds, the layers and a small dipole, and kept it from crystallising. It was chosen from several such quenches for a clean gap and a weak field in the channel, in r²SCAN, as HfO₂/SiO₂ on Si(001), whose elements were then changed. r²SCAN made and undid 12 defects in it, to let it settle, and relaxed its atoms and its period. A real interface has many local structures, and this is only one model.", "method": "XPS binding energies by ΔSCF in VASP 6.6.1, with plane waves to 420 eV and PAW potentials, in the screened hybrid HSE06, the meta-GGA r²SCAN and the GGA PBEsol, each self-consistent. A binding energy is the total energy with one core electron taken from one atom, less the ground state's, with the atoms held. The valence electrons relax about the hole. The hole is spherical and has no spin, and the other core electrons are frozen, so there are no multiplets, spin–orbit splittings, satellites or widths. The structures were relaxed beforehand in our DFT code's HSE06. The runs have the one k-point (¼, ¼, ¼). The electron leaves the cell, and the hole's periodic images are removed by this study's own solution of Komsa and Pasquarello's model, with the layers' calculated optical permittivities. That leaves a lone hole at its nearest interface, with the thick layer on each side going on for ever, and with any layer of under 8.5 Å between them as it is. No layer has free carriers. The defect has the lowest form that a search found near its site, from starts that were built by rule or proposed by learned potentials. It's named as it was built, and its bonds show what it became. Only a few of the added and near atoms have a hole. Most near ones were picked for a bond to an added atom or for the largest change of their potential in our DFT code, so they aren't typical. Each charge has the spin that a search for lower electronic states found in our DFT code, and keeps it with the hole. Of the charges that stayed at the defect, those given are up to three that HSE06 has lowest as the Fermi level crosses the gap of Si₀.₇₅Ge₀.₂₅, with the one at its top, and the neutral one of a bare O vacancy. None under −4 was tried, and those over +4 only for some impurities and added protons. The defect's own images are removed by that model too, with static permittivities, and its cell is lined up with the clean stack at the far atoms. The PAW files are Ge_d_GW, H, Hf_sv_GW, O and Si_GW. VASP's warning from BRMIX comes once, as a charged cell's run starts from neutral atoms' densities, and is harmless there. Where mixing didn't settle, a run went on by direct minimisation, and any error from FEXCP is that first try's.", "known_errors": "Against measurements, this study's HSE06 values (r²SCAN's at metals) were off on average by 0.32 eV (28.4%) in 55 shifts of atoms at interfaces or defects (with the right sign in 50 of the 51 of 0.3 eV or more), 0.33 eV (12.1%) in 16 shifts between layers (with the right sign in 16 of the 16 of 0.3 eV or more) and 0.42 eV (42% of a typical shift of 1 eV) in 38 lines counted from another element's or from a metal's Fermi level. Our marks are 25% with nine right signs in ten for each of the first two groups, and 0.5 eV for the third. By those, the first misses. Without GeO₂'s values, whose miss led us to change Ge's PAW file, the first group was 0.29 eV (26.6%) off, and the first misses. 49 more measured values have no calculated one. A measured peak's assignment to a bonding is itself often inferred, and some were measured on another shell, as Ga's and Ge's 3d. Of the shifts in the first two groups, O's 12 were 0.50 eV (32.1%) off; Si's 36 were 0.20 eV (10.8%) off. As a test of the frozen core, HSE06's shifts between gas molecules were set against all-electron ΔSCF in PySCF: O 1s was, on average over 15 shifts, 0.02 eV (1%) off; Si 2p was, on average over 5 shifts, 0.26 eV (12%) too large. In r²SCAN, a cell of twice the area moved six shifts in three clean stacks by up to 0.04 eV (4% of a shift of 1 eV), and a 4 × 4 mesh of k-points by up to 0.01. A shift between two layers includes this model's interface dipole. Its error can only be judged from the band offsets, which have the functional's own error too. In our DFT code's HSE06 its barrier for holes from amorphous HfO₂ into amorphous SiO₂, as a mean over its interfaces, is 0.54 eV (53%) under the median of 2 laboratories' measurements. Over this study's defects the size checks average 0.02, 0.03 and 0.07 eV at charges 0, ±1 and ±2 (about 9, 3 and 6% of the initial-state changes), though far-reaching forms have none. At ±3 and ±4, where few have one, the correction for the defect's images averages 0.4 eV (25%). No higher charge has one, so those are the least sure. ", "notes": ["With the defect in charge −1, O276 lies 1.4 Å from its own site in the clean stack.", "A hole and its periodic images can pull an empty level under the filled ones, and the lowest state then has electrons in that level, which sudden photoemission need not put there. Where that happened or was likely, or the run didn't settle, the value is instead that of the state which direct minimisation reaches from the ground state's orbitals, with no empty bands, of which VASP warns. That is so in r²SCAN and PBEsol for O212 in the clean stack, O247 in the clean stack and O142 in the clean stack.", "No value is given where the hole pulls an empty level under the filled ones, and draws electrons into it, which sudden photoemission need not do. That is so in PBEsol for Si243 in charge +1."], "conventions": "A shift is positive where the binding energy is higher, and counts from a layer's mean line in the clean stack: O 1s from that of the amorphous SiO₂ between interfaces 1 and 2 and Si 2p from that of the Si₀.₇₅Ge₀.₂₅. A mean line is that of the layer's regular inner atoms, with their mean initial state and the mean screening of up to three of them. A shift's initial-state part is that of the core's Kohn–Sham level in the ground state, and its final-state part is the rest, which comes from how the hole is screened. Each binding energy is calculated as a difference from the same line in a gas, and put on an absolute scale by the measured O 1s at 539.9 eV in H₂O (as given in Huang, J. Chem. Theory Comput., 20, 7990, 2024) and Si 2p at 107.3 eV in SiH₄ (as given in Ozaki, arXiv:1607.05544, 2016). A shift uses no measured value. The valence edge of Si₀.₇₅Ge₀.₂₅ is its bulk's, at the layer's middle in the clean stack, in each functional's own bands, and a crystal's includes spin–orbit coupling. Its distance from this cell's last filled level is our DFT code's, with r²SCAN's for PBEsol. A measurement from the Fermi level is higher by that level's height over the edge. An IAO charge is an atom's charge in our DFT code's intrinsic atomic orbitals, in HSE06, without the hole. Atoms keep their numbers in the clean stack. A depth counts from the plane that divides two layers, which an interface's own atoms can lie on either side of. Interface 1 is the upper (001) face of Si₀.₇₅Ge₀.₂₅ under SiO₂. Interface 2 is the first interface of SiO₂ with HfO₂. Interface 3 is the second interface of SiO₂ with HfO₂. Interface 4 is the lower (001) face of Si₀.₇₅Ge₀.₂₅ under SiO₂. Added atoms follow the last. A change is an atom's binding energy with the defect, less its own in the clean stack. Places in Å count from the defect's centre, with z across the layers. A size check is what a cell of twice the area, relaxed again, would add to a line's initial-state part, going by the potential at that atom in our DFT code's HSE06. The values don't include it.", "mean_lines_of_the_clean_stack": [{"line": "Si 2p", "layer": "Si₀.₇₅Ge₀.₂₅", "inner_atoms": 48, "of_which_a_hole_counts_in_the_mean": 1, "shift_eV": "the zero", "Si 2p binding energy from the valence edge of Si₀.₇₅Ge₀.₂₅, eV": {"HSE06": 99.41, "r²SCAN": 99.54, "PBEsol": 99.83}, "standard_deviation_of_their_initial_state_shifts_in_PBEsol_eV": 0.08, "slope_of_the_layer's_initial_state_shifts_along_z_in_PBEsol_eV_per_nm": 0.04, "part of the line that is screening by the other layers, in the continuum model, eV": 0.02}, {"line": "Si 2p", "layer": "amorphous SiO₂ between interfaces 1 and 2", "inner_atoms": 9, "of_which_a_hole_counts_in_the_mean": 3, "shift_eV": {"HSE06": 3.74, "r²SCAN": 3.82, "PBEsol": 3.44}, "Si 2p binding energy from the valence edge of Si₀.₇₅Ge₀.₂₅, eV": {"HSE06": 103.14, "r²SCAN": 103.36, "PBEsol": 103.27}, "standard_deviation_of_their_initial_state_shifts_in_PBEsol_eV": 0.21, "slope_of_the_layer's_initial_state_shifts_along_z_in_PBEsol_eV_per_nm": -0.34, "part of the line that is screening by the other layers, in the continuum model, eV": -0.55}, {"line": "O 1s", "layer": "amorphous SiO₂ between interfaces 1 and 2", "inner_atoms": 14, "of_which_a_hole_counts_in_the_mean": 3, "shift_eV": "the zero", "O 1s binding energy from the valence edge of Si₀.₇₅Ge₀.₂₅, eV": {"HSE06": 532.23, "r²SCAN": 532.53, "PBEsol": 532.67}, "standard_deviation_of_their_initial_state_shifts_in_PBEsol_eV": 0.16, "slope_of_the_layer's_initial_state_shifts_along_z_in_PBEsol_eV_per_nm": -0.34, "part of the line that is screening by the other layers, in the continuum model, eV": -0.55}, {"line": "O 1s", "layer": "amorphous HfO₂", "inner_atoms": 27, "of_which_a_hole_counts_in_the_mean": 3, "shift_eV": {"HSE06": -1.34, "r²SCAN": -1.39, "PBEsol": -1.31}, "O 1s binding energy from the valence edge of Si₀.₇₅Ge₀.₂₅, eV": {"HSE06": 530.89, "r²SCAN": 531.14, "PBEsol": 531.36}, "standard_deviation_of_their_initial_state_shifts_in_PBEsol_eV": 0.23, "slope_of_the_layer's_initial_state_shifts_along_z_in_PBEsol_eV_per_nm": 0.02, "part of the line that is screening by the other layers, in the continuum model, eV": 0.01}, {"line": "Si 2p", "layer": "amorphous SiO₂ between interfaces 3 and 4", "inner_atoms": 8, "of_which_a_hole_counts_in_the_mean": 3, "shift_eV": {"HSE06": 3.93, "r²SCAN": 4.02, "PBEsol": 3.61}, "Si 2p binding energy from the valence edge of Si₀.₇₅Ge₀.₂₅, eV": {"HSE06": 103.34, "r²SCAN": 103.55, "PBEsol": 103.44}, "standard_deviation_of_their_initial_state_shifts_in_PBEsol_eV": 0.53, "slope_of_the_layer's_initial_state_shifts_along_z_in_PBEsol_eV_per_nm": -0.11, "part of the line that is screening by the other layers, in the continuum model, eV": -0.56}, {"line": "O 1s", "layer": "amorphous SiO₂ between interfaces 3 and 4", "inner_atoms": 16, "of_which_a_hole_counts_in_the_mean": 3, "shift_eV": {"HSE06": 0.05, "r²SCAN": 0.04, "PBEsol": 0.03}, "O 1s binding energy from the valence edge of Si₀.₇₅Ge₀.₂₅, eV": {"HSE06": 532.28, "r²SCAN": 532.57, "PBEsol": 532.7}, "standard_deviation_of_their_initial_state_shifts_in_PBEsol_eV": 0.33, "slope_of_the_layer's_initial_state_shifts_along_z_in_PBEsol_eV_per_nm": -0.11, "part of the line that is screening by the other layers, in the continuum model, eV": -0.55}], "the_same_atoms_in_the_clean_stack": [{"atom": "O157", "place": "2.2 Å into the amorphous SiO₂ from interface 3", "bonds_angstrom": {"Si203": 1.613, "Hf278": 1.962}, "bond_angles_degrees": [130], "iao_charge": -0.85, "O 1s shift, eV": {"HSE06": -1.47, "r²SCAN": -1.47, "PBEsol": -1.42}, "parts_of_PBEsol's_shift_eV": {"initial_state": -0.78, "final_state": -0.64}}, {"atom": "Si243", "place": "2.4 Å into the amorphous SiO₂ from interface 4", "bonds_angstrom": {"O111": 1.618, "O232": 1.627, "O194": 1.639, "O276": 1.665}, "iao_charge": 1.84, "Si 2p shift, eV": {"HSE06": 4.62, "r²SCAN": 4.68, "PBEsol": 4.2}, "parts_of_PBEsol's_shift_eV": {"initial_state": 2.31, "final_state": 1.89}}, {"atom": "O276", "place": "2.8 Å into the amorphous SiO₂ from interface 4", "bonds_angstrom": {"Si131": 1.657, "Si243": 1.665}, "bond_angles_degrees": [165], "iao_charge": -0.89, "O 1s shift, eV": {"HSE06": 0.51, "r²SCAN": 0.5, "PBEsol": 0.47}, "parts_of_PBEsol's_shift_eV": {"initial_state": 0.72, "final_state": -0.25}}], "with_the_defect": [{"charge": "+1", "net_spin_moment_mu_B": 0, "Fermi levels at which our DFT code's HSE06 has it lowest of the charges that stayed at the defect, in eV over the valence edge of Si₀.₇₅Ge₀.₂₅ where that layer comes nearest, in a gap of 0.91 eV": [0.0, 0.16], "place": "2.8 Å into the amorphous SiO₂ from interface 3", "new_bonds_angstrom": {"O157–H290": 0.98}, "atoms_with_a_hole": [{"atom": "O157", "which": "bonded to the added H", "place": "2.3 Å into the amorphous SiO₂ from interface 3", "bonds_angstrom": {"H290": 0.976, "Si203": 1.701, "Hf278": 2.193}, "bond_angles_degrees": [114, 118, 124], "iao_charge": -0.79, "O 1s shift, eV": {"HSE06": 1.66, "r²SCAN": 1.6, "PBEsol": 1.43}, "parts_of_PBEsol's_shift_eV": {"initial_state": 1.45, "final_state": -0.02}, "change_eV": {"HSE06": 3.13, "r²SCAN": 3.07, "PBEsol": 2.85}, "parts_of_PBEsol's_change_eV": {"initial_state": 2.23, "final_state": 0.62}, "size_check_eV": 0.02}, {"atom": "Si243", "which": "2.7 Å from the defect's centre", "place": "2.4 Å into the amorphous SiO₂ from interface 4", "bonds_angstrom": {"O111": 1.604, "O232": 1.619, "O276": 1.663, "O194": 1.668}, "iao_charge": 1.82, "Si 2p shift, eV": {"HSE06": 4.97, "r²SCAN": 4.99}, "change_eV": {"HSE06": 0.35, "r²SCAN": 0.31}, "size_check_eV": 0.0}, {"atom": "O276", "which": "2.7 Å from the defect's centre", "place": "2.8 Å into the amorphous SiO₂ from interface 4", "bonds_angstrom": {"Si243": 1.663, "Si131": 1.668}, "bond_angles_degrees": [164], "iao_charge": -0.9, "O 1s shift, eV": {"HSE06": 0.95, "r²SCAN": 0.91, "PBEsol": 0.8}, "parts_of_PBEsol's_shift_eV": {"initial_state": 1.12, "final_state": -0.32}, "change_eV": {"HSE06": 0.44, "r²SCAN": 0.42, "PBEsol": 0.33}, "parts_of_PBEsol's_change_eV": {"initial_state": 0.39, "final_state": -0.06}, "size_check_eV": 0.01}], "near_atoms_angstrom": {"H290": [0.0, 0.0, 0.0], "O157": [-0.35, 0.8, -0.44], "O194": [0.54, -1.69, 0.38], "Si203": [-0.41, 2.17, 0.56], "O113": [-0.05, 1.53, 1.99], "Si243": [-0.94, -2.44, 0.52], "O276": [-2.26, -1.5, 0.15], "Si228": [2.23, -1.57, 0.45], "Hf278": [-0.34, 0.86, -2.63], "O209": [2.53, -1.04, -1.07], "O235": [0.63, -0.96, -2.87], "O112": [2.55, -0.58, 1.7], "O145": [1.83, 1.57, -2.0], "O155": [0.57, 3.25, -0.12], "O180": [-1.94, 2.59, 0.69], "Si181": [1.95, -1.76, -2.43], "O186": [-2.48, 1.43, -2.31]}, "PBEsol's initial-state changes of the near atoms' lines, with no hole, eV": {"O157 1s": 2.23, "O194 1s": 0.82, "Si203 2p": 0.89, "O113 1s": 0.56, "Si243 2p": 0.34, "O276 1s": 0.39, "Si228 2p": 0.48, "Hf278 4f": 0.61, "O209 1s": 0.32, "O235 1s": 0.3, "O112 1s": 0.3, "O145 1s": 0.37, "O155 1s": 0.49, "O180 1s": 0.55, "Si181 2p": 0.23, "O186 1s": 0.35}}, {"charge": "−1", "net_spin_moment_mu_B": 0, "Fermi levels at which our DFT code's HSE06 has it lowest of the charges that stayed at the defect, in eV over the valence edge of Si₀.₇₅Ge₀.₂₅ where that layer comes nearest, in a gap of 0.91 eV": [0.16, 0.91], "place": "2.0 Å into the amorphous SiO₂ from interface 4", "new_bonds_angstrom": {"Si243–H290": 1.46, "O276–Hf278": 2.1}, "broken_bonds_angstrom": {"O145–Hf278": 2.97, "Si243–O276": 3.56}, "atoms_with_a_hole": [{"atom": "O157", "which": "2.8 Å from the defect's centre", "place": "2.4 Å into the amorphous SiO₂ from interface 3", "bonds_angstrom": {"Si203": 1.597, "Hf278": 1.93}, "bond_angles_degrees": [130], "iao_charge": -0.81, "O 1s shift, eV": {"HSE06": -1.87, "r²SCAN": -1.88, "PBEsol": -1.76}, "parts_of_PBEsol's_shift_eV": {"initial_state": -1.23, "final_state": -0.53}, "change_eV": {"HSE06": -0.4, "r²SCAN": -0.41, "PBEsol": -0.34}, "parts_of_PBEsol's_change_eV": {"initial_state": -0.45, "final_state": 0.11}}, {"atom": "Si243", "which": "bonded to the added H", "place": "2.1 Å into the amorphous SiO₂ from interface 4", "bonds_angstrom": {"H290": 1.461, "O111": 1.629, "O232": 1.63, "O194": 1.631}, "iao_charge": 1.55, "Si 2p shift, eV": {"HSE06": 3.1, "r²SCAN": 3.2, "PBEsol": 2.87}, "parts_of_PBEsol's_shift_eV": {"initial_state": 0.94, "final_state": 1.93}, "change_eV": {"HSE06": -1.51, "r²SCAN": -1.48, "PBEsol": -1.33}, "parts_of_PBEsol's_change_eV": {"initial_state": -1.37, "final_state": 0.04}}, {"atom": "O276", "which": "2.6 Å from the defect's centre", "place": "1.8 Å into the amorphous SiO₂ from interface 3", "bonds_angstrom": {"Si131": 1.575, "Hf278": 2.096}, "bond_angles_degrees": [139], "iao_charge": -0.9, "O 1s shift, eV": {"HSE06": -1.87, "r²SCAN": -1.89, "PBEsol": -1.76}, "parts_of_PBEsol's_shift_eV": {"initial_state": -1.28, "final_state": -0.48}, "change_eV": {"HSE06": -2.38, "r²SCAN": -2.38, "PBEsol": -2.23}, "parts_of_PBEsol's_change_eV": {"initial_state": -2.0, "final_state": -0.23}}], "near_atoms_angstrom": {"H290": [0.0, 0.0, 0.0], "Si243": [0.53, -1.36, -0.12], "O232": [-0.13, -2.08, -1.43], "O111": [0.19, -2.23, 1.21], "O194": [2.15, -1.34, -0.29], "O276": [-1.53, 0.94, -1.91], "H116": [-2.21, 0.72, 1.23], "O157": [0.46, 2.45, -1.34], "O109": [1.79, -0.51, 2.38], "Si1": [0.72, -1.71, 2.67], "Si228": [3.28, -0.19, -0.49], "O112": [3.22, 0.86, 0.76], "O113": [0.63, 3.18, 1.1], "Si131": [-3.07, 0.83, -1.6], "O209": [3.04, 0.37, -2.0], "O161": [-3.52, -0.54, -0.88], "Si6": [-2.67, 0.33, 2.58]}, "PBEsol's initial-state changes of the near atoms' lines, with no hole, eV": {"Si243 2p": -1.37, "O232 1s": -0.19, "O111 1s": -0.34, "O194 1s": -0.43, "O276 1s": -2.0, "O157 1s": -0.45, "O109 1s": -0.13, "Si1 2p": -0.32, "Si228 2p": -0.48, "O112 1s": -0.11, "O113 1s": -0.18, "Si131 2p": -1.16, "O209 1s": -0.07, "O161 1s": -0.27, "Si6 2p": 0.02}}], "agreement_of_the_functionals_on_the_changes": {"margin": 0.1, "all methods": {"on_each_atom's_sign": {"agree": 6, "disagree": 0}, "on_each_pair's_order": {"agree": 14, "disagree": 0, "too_close_to_tell": 1}}, "r²SCAN against HSE06": {"on_each_atom's_sign": {"agree": 6, "disagree": 0}, "on_each_pair's_order": {"agree": 14, "disagree": 0, "too_close_to_tell": 1}, "mean_difference": -0.0167, "mean_absolute_difference_as_percent_of_the_mean_size": 1.9, "mean_absolute_difference_in_changes_between_atoms_as_percent_of_their_mean_size": 1.7}, "PBEsol against HSE06": {"on_each_atom's_sign": {"agree": 5, "disagree": 0}, "on_each_pair's_order": {"agree": 10, "disagree": 0}, "mean_difference": 0.0, "mean_absolute_difference_as_percent_of_the_mean_size": 9.9, "mean_absolute_difference_in_changes_between_atoms_as_percent_of_their_mean_size": 9.1}}, "median minutes for one hole on 32 CPUs, with each functional starting from the last one's orbitals": {"PBEsol": 14.1, "r²SCAN": 11.5, "HSE06": 70.8}, "run_times": ["single points of the ground state in VASP, in PBEsol, then r²SCAN, then HSE06, 3 runs (289 to 290 atoms): 5,105 to 6,349 s each on 32 vCPUs (AMD EPYC).", "single points with a core hole in VASP, in PBEsol, then r²SCAN, then HSE06, 25 runs (289 to 290 atoms): 3,864 to 10,759 s each on 32 vCPUs (AMD EPYC, Intel Xeon).", "single points with a core hole and no empty bands in VASP, from PBEsol's ground state, in PBEsol, then r²SCAN, 3 runs (289 atoms): 1,570 to 3,064 s each on 32 vCPUs (AMD EPYC, Intel Xeon).", "single points with a core hole and no empty bands in VASP, from PBEsol's ground state, in PBEsol (290 atoms): 967 s on 32 vCPUs (AMD EPYC)."]}